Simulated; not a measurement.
{"formula": "Na2FeU2(C2O4)6·4H2O", "space_group": "P-1", "property": "refractive index and optical absorption", "method": {"name": "r²SCAN+U by independent particles, moved to HSE06's gap, without excitons, local fields, phonons or spin–orbit coupling", "program": "dft", "known_error": "We have no test on magnets, and in our tests on 54 other crystals with direct gaps over 1.2 eV, it missed the refractive index measured below the gap by 3% on average."}, "notes": ["In a magnet one shift for all transitions is crude, and those within an ion's own shell, which colour many such crystals, are missing. With uranium, spin–orbit coupling could lower the edge by anything from almost nothing to about 1.2 eV, and no value from this spectrum is corrected for that. If p, d or f levels of uranium form a band edge, spin–orbit coupling mixes them, which can brighten a weak or forbidden transition, though not one that parity forbids, and can shrink the spread between polarisations. r²SCAN+U misplaces the f levels of uranium, so the transitions from or to them are unreliable.", "Spin–orbit coupling, which is left out, splits a partly filled f shell, and may change the gap and this spectrum markedly.", "The onsets share the error of HSE06's gap. We have no test on such magnets, and in our tests on four magnetic dioxides of actinides HSE06 missed the measured gap by 0.3 eV on average.", "Coordinates of k are in the reciprocal axes of the conventional cell.", "The remaining notes are on the crystal's structure and ground state.", "The ground state's moments on uranium are the spins alone, without the orbital moments that spin–orbit coupling brings. The real moments on uranium, and their order, may be quite different, or they may vanish.", "In our tests on oxides, the gap in r²SCAN with a U missed measured ones by 0.5 eV on average, and was about as often too wide as too narrow.", "r²SCAN+U can choose the wrong magnetic order, or give one to a crystal that really has none."], "caution": "The crystal's structure or ground state is in some doubt; see the notes after the results.", "values": {"refractive_index_at_long_wavelengths": 1.7, "electronic_permittivity": 2.89, "refractive_index_at_589_nm": 1.74, "refractive_index_at_589_nm_by_polarisation": {"at 33° from a": 1.69, "at 55° from b": 1.73, "at 32° from c": 1.79}, "birefringence_at_long_wavelengths": 0.08, "birefringence_at_589_nm": 0.095, "abbe_number": null, "onset_of_direct_absorption_at_1_per_μm_eV": 2.98, "onset_above_band_gap_eV": 0.8, "onset_of_direct_absorption_at_10_per_μm_eV": 5.45, "direct_absorption_at_589_nm_per_μm": 0, "efficiency_of_an_ideal_solar_cell_0.5_μm_thick_by_direct_absorption_percent": 3.9}, "structure": {"cell": {"a": 6.466, "b": 7.844, "c": 12.797, "alpha": 75.95, "beta": 84.95, "gamma": 68.62}, "sites": [["Na", "2i", 0.2525, 0.8333, 0.2883], ["Fe", "1a", 0, 0, 0], ["U", "2i", 0.2651, 0.3361, 0.3026], ["H", "2i", 0.1573, 0.1999, 0.8241], ["H", "2i", 0.2468, 0.9889, 0.8126], ["H", "2i", 0.325, 0.0524, 0.0995], ["H", "2i", 0.4238, 0.8481, 0.0766], ["C", "2i", 0.0257, 0.5905, 0.4787], ["C", "2i", 0.1883, 0.7541, 0.7266], ["C", "2i", 0.1999, 0.5859, 0.0576], ["C", "2i", 0.2817, 0.5478, 0.72], ["C", "2i", 0.308, 0.3835, 0.0412], ["C", "2i", 0.473, 0.9311, 0.4748], ["O", "2i", 0.0185, 0.1679, 0.2719], ["O", "2i", 0.043, 0.2861, 0.4681], ["O", "2i", 0.1353, 0.5989, 0.3925], ["O", "2i", 0.1374, 0.7204, 0.9788], ["O", "2i", 0.1445, 0.468, 0.7243], ["O", "2i", 0.1905, 0.0708, 0.8637], ["O", "2i", 0.1825, 0.5973, 0.1555], ["O", "2i", 0.2897, 0.9408, 0.0998], ["O", "2i", 0.3313, 0.2585, 0.1298], ["O", "2i", 0.328, 0.8293, 0.7309], ["O", "2i", 0.3627, 0.3543, 0.9511], ["O", "2i", 0.3879, 0.9971, 0.3819], ["O", "2i", 0.4845, 0.2328, 0.4715], ["O", "2i", 0.4884, 0.4763, 0.7113]], "relaxed_in": "r²SCAN+U (U = 2.5 eV on Fe and 1 eV on uranium)", "starting_structure": "a measured one from the Crystallography Open Database"}, "ground_state": {"method": "r²SCAN+U", "program": "dft", "energy_above_hull_meV_per_atom": 45, "magnetic_order": "ferromagnetic", "kind_of_order_is_decided_in_this_method": false}, "notes_on_the_results": {"notes": ["Every transition is moved up by 0.97 eV, which makes the least direct gap 2.74 eV, as in HSE06. The band gap in HSE06 is 2.18 eV, and without a phonon or the flip of a spin nothing is absorbed between the two.", "The transition across r²SCAN+U's least direct gap, at the zone-boundary point k = (0.5, 0.5, 0.5), is forbidden or nearly so: its Kane energy 2|p|²/m is under 0.01 eV. No transition at that point up to 3.0 eV higher has a mean Kane energy of 1 eV.", "Some polarisation reaches 1 per μm at 2.84 eV, and each has done so by 3.49 eV. But they don't all reach it at once until 3.83 eV.", "Up to 10 eV, the mean ε₂, smoothed by 0.1 eV, has peaks of 2.2 at 6.3 eV and 2.9 at 9.2 eV.", "The mean index rises by 0.0360 from 656 to 486 nm, for an Abbe number of 20.5, which doesn't count, since the crystal absorbs at or near those wavelengths.", "Sunlight (AM1.5G) offers 11.0 mA/cm² above the band gap of 2.18 eV, of which a film 500 nm thick on a mirror, with no reflection at its front, absorbs 2.3 by direct transitions. With only the radiative loss of a perfect absorber with that gap, a film's efficiency would be 3.9%.", "The remaining notes are on the crystal's structure and ground state.", "The magnetic order is undecided, since the lowest states are too close to rank with confidence."]}, "run_times": {"this_property": ["HSE06 single point with band energies, 2 runs (53 atoms, 18 k-points, bands at 6 k-points, spin-polarised): 33 to 41 min each on 32 vCPUs (AMD EPYC).", "PBEsol+U single point, 2 runs (53 atoms, 6 k-points, spin-polarised): 28 s to 2.6 min each on 4 vCPUs (AMD EPYC).", "PBEsol+U search for the lowest filling of the orbitals (53 atoms, 6 k-points, spin-polarised, light settings): 4.7 min on 4 vCPUs (AMD EPYC).", "r²SCAN+U single point with independent-particle optics, 2 runs (53 atoms, 96 k-points, spin-polarised): 12 min (1 k-point for the optics, 100 empty bands) and 63 min (165 empty bands, k·p interpolation between the k-points) on 16 vCPUs (AMD EPYC).", "Together these used 60 vCPU-hours."]}}